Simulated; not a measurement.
{"formula": "InPO3", "space_group": "P-42_1c", "property": "relaxed structure and formation energy", "method": {"name": "r²SCAN+rVV10", "program": "dft", "known_error": "On layered crystals in our tests, it missed measured formation enthalpies by 0.08 eV per atom and volumes by 1.9% on average. Its competing phases and elements may have used any of our builds. Put on one zero, their energies agreed within 0.13 meV per atom in nine of ten, but about one magnetic run in fifty ended in another state."}, "notes": ["A learned potential took the relaxation's first steps, and DFT finished it. No distortion of lower symmetry was looked for, except any that an order of spins or orbitals brings, so the crystal may be unstable against one.", "The hull is built from a list of measured and predicted phases of these elements, in the same method. Most of those were relaxed by a learned potential and then loosely by DFT, which in a few left the potential's cell as it was.", "A label such as In1 counts that element's sites, in the structure's order.", "The formation energy is relative to fcc In, black P (measured enthalpies usually start from red P or else from white P, which lies higher) and O₂ molecules.", "Our list of phases has no other structure of this formula, so none was compared.", "The gap of an oxide of Zn, Cd, In or tetravalent Sn in r²SCAN+rVV10 is often half the real one."], "values": {"formation_energy_eV_per_atom": -1.925, "energy_above_hull_meV_per_atom": 182, "cohesive_energy_eV_per_atom": 4.87, "band_gap_eV": 2.31, "gap_is_direct": false, "least_direct_gap_eV": 2.39, "density_g_per_cm3": 4.11, "volume_Å3_per_atom": 15.64, "magnetic_order": "none", "dimensions_of_bonding": 3, "is_polar": false, "nearest_neighbours_Å": {"P–O": 1.49, "In–O": 2.47}, "neighbours": {"In1": "10 O at 2.89 to 3.46 Å", "In2": "4 O (2 at 2.47 and 2 at 2.53 Å) [InO₄, all to one side, with angles of 73, 81 and 147°]", "P": "4 O (2 at 1.49 and 2 at 1.61 Å)", "O1": "2 P at 1.61 Å (131° apart) and 2 In at 3.41 and 3.47 Å", "O2": "1 P at 1.49 Å and 3 In (1 at 2.47, 1 at 2.89 and 1 at 3.46 Å)", "O3": "1 P at 1.49 Å and 3 In (1 at 2.53, 1 at 2.95 and 1 at 3.15 Å)"}, "shortest_distances_of_other_pairs_Å": {"In–P": 3.58, "In–In": 3.75}, "lowest_mixture_of_other_formulas": [{"formula": "InPO4", "space_group": "Cmcm", "share_of_atoms": 0.9, "formation_energy_eV_per_atom": -2.301, "structure_is_from": "the Materials Project"}, {"formula": "InP", "space_group": "F-43m", "share_of_atoms": 0.1, "formation_energy_eV_per_atom": -0.353, "structure_is_from": "the Materials Project"}], "energy_above_that_mixture_meV_per_atom": 182}, "structure": {"cell": {"a": 7.487, "c": 11.159}, "sites": [["In", "4c", 0, 0, 0.1682], ["In", "4d", 0, 0.5, 0.2115], ["P", "8e", 0.1529, 0.2223, 0.4709], ["O", "8e", 0.0563, 0.8059, 0.4417], ["O", "8e", 0.1128, 0.3181, 0.0435], ["O", "8e", 0.2007, 0.7539, 0.6463]], "relaxed_in": "r²SCAN+rVV10", "before_relaxation": {"source": "a calculated one from the Alexandria database", "space_group": "P-42_1c", "cell": {"a": 7.671, "c": 11.873}, "sites": [["In", "4c", 0, 0, 0.1645], ["In", "4d", 0, 0.5, 0.2052], ["P", "8e", 0.1604, 0.2176, 0.4754], ["O", "8e", 0.0466, 0.8016, 0.4475], ["O", "8e", 0.1274, 0.3069, 0.0502], ["O", "8e", 0.2066, 0.7496, 0.6369]]}}, "notes_on_the_results": {"notes": ["Its formula gives only the ratio of its atoms. Judged by their distances, some form P4O12 groups.", "Through its 10 O, In1 shares a face with 1 In, edges with 2 In and 4 P, and corners with 8 In and 4 P. Through its 4 O, In2 shares edges with 2 In, and corners with 4 In (In–O–In 88 to 145°) and 4 P. Through its 4 O, P shares edges with 2 In, and corners with 4 In and 2 P (P–O–P 131°).", "The crystal's strongest bonds, judged by their lengths, formed layers before its relaxation, and now form a three-dimensional network. A bond that joins them, In–O, has shortened from 3.43 to 3.15 Å.", "No moments survive from a start with parallel spins.", "The band gap is indirect, from Γ to a point near k = (0.15, 0.15, 0.05). At their nearest, the two edges' k-points lie 0.18 Å⁻¹ apart. The least direct gap lies at a point near k = (0.09, 0.08, 0). Here k is in the reciprocal axes of the conventional cell."]}, "run_times": {"relaxation_and_ground_state": ["The learned potential PET-MAD, first guess at the structure, which DFT may not use (40 atoms): 19 s on 4 vCPUs (AMD EPYC).", "r²SCAN+rVV10 single point (40 atoms, 18 k-points, spin-polarised): 15 s on 16 vCPUs (AMD EPYC).", "r²SCAN+rVV10 relaxation, 2 runs (40 atoms): 21 s (64 k-points, 2 steps) and 24 s (18 k-points, 10 steps) on 16 vCPUs (AMD EPYC).", "r²SCAN+rVV10 single point with band energies, 5 runs (40 atoms, 18 k-points): from 13 s (bands at 10 k-points) to 43 s (bands at 31 k-points) on 16 vCPUs (AMD EPYC), summing to 1.9 min.", "Together these used 47 vCPU-minutes."]}}